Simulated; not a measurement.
{"series": "Cr through graphene with a single C vacancy, under biaxial tension", "what_changes": "the strain", "about": "These values are gathered from the members' own records, and the series may have further members that aren't given here. A pair of members is compared in the methods that have both. The methods disagree on it if two put it in opposite orders, each by more than any stated margin, and it's otherwise too close to tell if one is within that margin. Signs are counted likewise. A percentage is null where the mean size is within the margin. Agreement between methods doesn't show that they're right.", "quantities": [{"quantity": "the barrier for one neutral atom to pass through, from where it lands on the upper face (0 where it falls into the opening; a low one can hide a deep trap, as it leaves out the energy to get away), in eV", "methods_and_checks": ["Plane-wave PAW DFT in our DFT code, on a neutral, free-standing sheet. r²SCAN+rVV10 (in TaS₂ and NbS₂, rev-vdW-DF2) relaxed the minima and paths, which the learned potential PET-MAD-S 1.6 proposed, and the other functionals are single points at its structures. The barriers are unchecked, as we found no measured one for a metal's passage through a known opening. Against related measurements, mostly on supported sheets or bulk crystals, r²SCAN+rVV10 missed two of our marks. Taking a top under the free atom's energy plus 0.3 eV as passable, it gave 4 of 5 reported outcomes (3 of them inferred with DFT's help), but not the only one that was blocked, Au at bilayer silica. For K on graphene it gave a binding 46% (0.46 eV) stronger, and a height just over 7% lower, than those on graphite, against marks of 25% and 7%. It met our marks on 6 bond lengths in graphene's holes (1.2% off on average; 4 are EXAFS fits of N-doped carbon powders) and on adatoms' sites and magnetism (5 of 6 right, but not Co's site). The search can miss a lower path or minimum. A second one, with other random starts and twice the effort, moved 5 of 58 random cases' barriers by over 0.1 eV: one down by 0.4 eV (53%), and four up by 8 to 14%. Another learned potential led DFT to a barrier over 0.1 eV lower in 2 of 27 (by 4 to 5%), and to such a deeper minimum in 1 of 28 (by 7% of its binding). Cells about twice as large moved 10 barriers by 0.05 eV on average (1.5% of their mean, but 45% of the smallest), and their binding energies by up to 7%, though the cases that depend most on the k-mesh weren't among them. In 4 cases VASP, on the same structures, differed by up to 0.02 eV in the barrier (at most 8%) and up to 0.13 eV in the binding energy (29% of that one)."], "members": [{"member": "0%", "note": "In r²SCAN+rVV10 the opening holds the atom 5.5 eV more tightly than the perfect sheet does, so getting away costs more than passing.", "r²SCAN+rVV10": 3.3, "HSE06+rVV10": 3.4, "rev-vdW-DF2": 3.21, "RPBE": 3.23}, {"member": "2%", "note": "In r²SCAN+rVV10 the opening holds the atom 6.0 eV more tightly than the perfect sheet does, so getting away costs more than passing.", "r²SCAN+rVV10": 2.63, "HSE06+rVV10": 2.59, "rev-vdW-DF2": 2.68, "RPBE": 2.91}, {"member": "4%", "note": "In r²SCAN+rVV10 the opening holds the atom 6.2 eV more tightly than the perfect sheet does, so getting away costs more than passing.", "r²SCAN+rVV10": 1.74, "HSE06+rVV10": 1.68, "rev-vdW-DF2": 1.77, "RPBE": 1.94}, {"member": "6%", "note": "In r²SCAN+rVV10 the opening holds the atom 6.2 eV more tightly than the perfect sheet does, so getting away costs more than passing.", "r²SCAN+rVV10": 1.08, "HSE06+rVV10": 1.02, "rev-vdW-DF2": 1.09, "RPBE": 1.22}], "agreement": {"margin": 0.1, "all methods": {"on_each_member's_sign": {"agree": 4, "disagree": 0}, "on_each_pair's_order": {"agree": 6, "disagree": 0}}, "HSE06+rVV10 against r²SCAN+rVV10": {"on_each_member's_sign": {"agree": 4, "disagree": 0}, "on_each_pair's_order": {"agree": 6, "disagree": 0}, "mean_difference": -0.015, "mean_absolute_difference_as_percent_of_the_mean_size": 3.0, "mean_absolute_difference_in_changes_between_members_as_percent_of_their_mean_size": 6.6}, "rev-vdW-DF2 against r²SCAN+rVV10": {"on_each_member's_sign": {"agree": 4, "disagree": 0}, "on_each_pair's_order": {"agree": 6, "disagree": 0}, "mean_difference": 0.0, "mean_absolute_difference_as_percent_of_the_mean_size": 2.1, "mean_absolute_difference_in_changes_between_members_as_percent_of_their_mean_size": 5.8}, "RPBE against r²SCAN+rVV10": {"on_each_member's_sign": {"agree": 4, "disagree": 0}, "on_each_pair's_order": {"agree": 6, "disagree": 0}, "mean_difference": 0.138, "mean_absolute_difference_as_percent_of_the_mean_size": 7.9, "mean_absolute_difference_in_changes_between_members_as_percent_of_their_mean_size": 14.7}}}, {"quantity": "the atom's binding energy in the deepest minimum that was found at the opening with the sheet's atoms in their places, from the free atom (positive where it binds), in eV", "methods_and_checks": ["Plane-wave PAW DFT in our DFT code, on a neutral, free-standing sheet. r²SCAN+rVV10 (in TaS₂ and NbS₂, rev-vdW-DF2) relaxed the minima and paths, which the learned potential PET-MAD-S 1.6 proposed, and the other functionals are single points at its structures. The barriers are unchecked, as we found no measured one for a metal's passage through a known opening. Against related measurements, mostly on supported sheets or bulk crystals, r²SCAN+rVV10 missed two of our marks. Taking a top under the free atom's energy plus 0.3 eV as passable, it gave 4 of 5 reported outcomes (3 of them inferred with DFT's help), but not the only one that was blocked, Au at bilayer silica. For K on graphene it gave a binding 46% (0.46 eV) stronger, and a height just over 7% lower, than those on graphite, against marks of 25% and 7%. It met our marks on 6 bond lengths in graphene's holes (1.2% off on average; 4 are EXAFS fits of N-doped carbon powders) and on adatoms' sites and magnetism (5 of 6 right, but not Co's site). The search can miss a lower path or minimum. A second one, with other random starts and twice the effort, moved 5 of 58 random cases' barriers by over 0.1 eV: one down by 0.4 eV (53%), and four up by 8 to 14%. Another learned potential led DFT to a barrier over 0.1 eV lower in 2 of 27 (by 4 to 5%), and to such a deeper minimum in 1 of 28 (by 7% of its binding). Cells about twice as large moved 10 barriers by 0.05 eV on average (1.5% of their mean, but 45% of the smallest), and their binding energies by up to 7%, though the cases that depend most on the k-mesh weren't among them. In 4 cases VASP, on the same structures, differed by up to 0.02 eV in the barrier (at most 8%) and up to 0.13 eV in the binding energy (29% of that one)."], "members": [{"member": "0%", "r²SCAN+rVV10": 5.96, "HSE06+rVV10": 5.61, "rev-vdW-DF2": 6.33, "RPBE": 5.63}, {"member": "2%", "r²SCAN+rVV10": 6.46, "HSE06+rVV10": 6.25, "rev-vdW-DF2": 6.91, "RPBE": 6.18}, {"member": "4%", "r²SCAN+rVV10": 6.81, "HSE06+rVV10": 6.61, "rev-vdW-DF2": 7.31, "RPBE": 6.57}, {"member": "6%", "r²SCAN+rVV10": 7.05, "HSE06+rVV10": 6.84, "rev-vdW-DF2": 7.58, "RPBE": 6.84}], "agreement": {"margin": 0.1, "all methods": {"on_each_member's_sign": {"agree": 4, "disagree": 0}, "on_each_pair's_order": {"agree": 6, "disagree": 0}}, "HSE06+rVV10 against r²SCAN+rVV10": {"on_each_member's_sign": {"agree": 4, "disagree": 0}, "on_each_pair's_order": {"agree": 6, "disagree": 0}, "mean_difference": -0.242, "mean_absolute_difference_as_percent_of_the_mean_size": 3.7, "mean_absolute_difference_in_changes_between_members_as_percent_of_their_mean_size": 12.4}, "rev-vdW-DF2 against r²SCAN+rVV10": {"on_each_member's_sign": {"agree": 4, "disagree": 0}, "on_each_pair's_order": {"agree": 6, "disagree": 0}, "mean_difference": 0.463, "mean_absolute_difference_as_percent_of_the_mean_size": 7.0, "mean_absolute_difference_in_changes_between_members_as_percent_of_their_mean_size": 14.6}, "RPBE against r²SCAN+rVV10": {"on_each_member's_sign": {"agree": 4, "disagree": 0}, "on_each_pair's_order": {"agree": 6, "disagree": 0}, "mean_difference": -0.265, "mean_absolute_difference_as_percent_of_the_mean_size": 4.0, "mean_absolute_difference_in_changes_between_members_as_percent_of_their_mean_size": 11.0}}}]}